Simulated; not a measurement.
{"formula": "C9H15NO7", "space_group": "P2_1", "property": "refractive index and optical absorption", "method": {"name": "r²SCAN+rVV10 by independent particles, moved to HSE06's gap, without excitons, local fields, phonons or spin–orbit coupling", "program": "dft", "known_error": "In our tests on three crystals of molecules or rare-gas atoms the refractive index was 6 to 9% too high, partly because their relaxed cells are denser than the measured ones."}, "notes": ["Local fields, which are strong in a molecule or a molecular ion, would lower the index most along its bonds, and can halve the birefringence, though they hardly changed a carbonate's.", "The onsets rest on HSE06's gap, which is too narrow in such crystals, and leave out excitons, which lower a real edge and so take back much of that error, or reverse it. In our two tests, that gap lay 0.3 and 0.4 eV above the measured edge of absorption.", "The remaining notes are on the crystal's structure and ground state.", "In a crystal of molecules, the gap in r²SCAN+rVV10 was typically 35 to 45% narrower than by G₀W₀ in our tests."], "values": {"refractive_index_at_long_wavelengths": 1.67, "electronic_permittivity": 2.8, "refractive_index_at_589_nm": 1.7, "refractive_index_at_589_nm_by_polarisation": {"at 42° from c": 1.57, "along b": 1.74, "at 47° from a": 1.8}, "birefringence_at_long_wavelengths": 0.202, "birefringence_at_589_nm": 0.225, "abbe_number": 31, "onset_of_direct_absorption_at_1_per_μm_eV": 4.74, "onset_above_band_gap_eV": 0.02, "onset_of_direct_absorption_at_10_per_μm_eV": 5.04, "direct_absorption_at_589_nm_per_μm": 0, "efficiency_of_an_ideal_solar_cell_0.5_μm_thick_by_direct_absorption_percent": 0.0}, "structure": {"cell": {"a": 8.514, "b": 5.897, "c": 10.701, "beta": 94.97}, "sites": [["C", "2a", 0.0604, 0, 0.2885], ["C", "2a", 0.1419, 0.0541, 0.169], ["C", "2a", 0.1666, 0.2361, 0.4722], ["C", "2a", 0.1661, 0.0304, 0.4073], ["C", "2a", 0.2206, 0.287, 0.1782], ["C", "2a", 0.266, 0.2705, 0.5801], ["C", "2a", 0.2687, 0.8596, 0.454], ["C", "2a", 0.3666, 0.0977, 0.6258], ["C", "2a", 0.369, 0.8915, 0.5622], ["H", "2a", 0.0411, 0.6129, 0.71], ["H", "2a", 0.0144, 0.8271, 0.2799], ["H", "2a", 0.0532, 0.9232, 0.8336], ["H", "2a", 0.0554, 0.0495, 0.0875], ["H", "2a", 0.0866, 0.3703, 0.4381], ["H", "2a", 0.2185, 0.7168, 0.1562], ["H", "2a", 0.2668, 0.4297, 0.6307], ["H", "2a", 0.2694, 0.6429, 0.8753], ["H", "2a", 0.2694, 0.6968, 0.4064], ["H", "2a", 0.3074, 0.1555, 0.8557], ["H", "2a", 0.3055, 0.8975, 0.0621], ["H", "2a", 0.3598, 0.8967, 0.2126], ["H", "2a", 0.4478, 0.7572, 0.5979], ["H", "2a", 0.4768, 0.2251, 0.0674], ["H", "2a", 0.4754, 0.5049, 0.2399], ["O", "2a", 0.1319, 0.4582, 0.1765], ["O", "2a", 0.1703, 0.9006, 0.8441], ["O", "2a", 0.219, 0.1134, 0.904], ["O", "2a", 0.3479, 0.5272, 0.9028], ["O", "2a", 0.3683, 0.2916, 0.1922], ["O", "2a", 0.4492, 0.6621, 0.9891], ["O", "2a", 0.4573, 0.1385, 0.7343], ["N", "2a", 0.2633, 0.8812, 0.1488]], "relaxed_in": "r²SCAN+rVV10", "starting_structure": "a measured one from the Crystallography Open Database"}, "ground_state": {"method": "r²SCAN+rVV10", "program": "dft", "energy_above_hull_meV_per_atom": 324, "magnetic_order": "none"}, "notes_on_the_results": {"notes": ["Every transition is moved up by 0.84 eV, which makes the least direct gap 4.74 eV, as in HSE06. That is also its band gap, to within 0.02 eV.", "The transition across r²SCAN+rVV10's least direct gap, at Γ, is weak: its Kane energy 2|p|²/m is 0.86 eV, as a mean over polarisations. The first transition at that point whose mean Kane energy is 1 eV or more lies 0.83 eV higher.", "Some polarisation reaches 1 per μm at 4.74 eV, and at 5.05 eV all of them do, a spread of 0.31 eV. The first polarisation lies along b and the last at 17° from c, 90° apart.", "Up to 12 eV, the mean ε₂, smoothed by 0.1 eV, has peaks of 3.4 at 5.7 eV, 2.2 at 6.6 eV, 1.3 at 7.9 eV and 1.7 at 10.1 eV."]}, "run_times": {"this_property": ["HSE06 single point with band energies (64 atoms, 12 k-points, bands at 6 k-points): 61 s on 16 vCPUs (Intel Xeon).", "r²SCAN+rVV10 single point with independent-particle optics (64 atoms, 36 k-points, 18-point k-mesh for the optics, 238 bands, k·p interpolation between the k-points): 32 s on 16 vCPUs (AMD EPYC).", "r²SCAN+rVV10 single point with independent-particle optics (64 atoms, 36 k-points, 1 k-point for the optics, 92 empty bands): 19 s on 16 vCPUs (AMD EPYC).", "Together these used 30 vCPU-minutes."]}}